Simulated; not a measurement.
{"step": "ZrF2* + H* → ZrF* + HF*", "face": "D0₂₃-ZrAl₃(110)", "about": "Part of a network of reactions for the thermal atomic layer deposition of ZrAl3 on itself. The slab was cut from the crystal at rev-vdW-DF2's lattice (a = 4.007, c = 17.296 Å), and is 8.6 Å thick, with its lowest 57% of atoms held and Al outermost. In rev-vdW-DF2 it had the lowest surface energy of 26 endings of 5 low-index faces that aren't polar, each in its smallest cell, at chemical potentials midway between those of the film's equilibria with its two neighbouring solids. In rev-vdW-DF2's tests of this slab with Cl, CO and an adatom, a finer k-mesh than the energies' moved an energy of adsorption by up to 0.03 eV (1.9%), a wider cell (where the site was the same) by 0.01 eV (0.7%), and more held layers by 0.05 eV (3.6%), where the percentages are of those energies' mean size. The film is taken to be this form of the crystal, though it may grow in another, or be amorphous.", "method": "Plane-wave PAW DFT in our DFT code. rev-vdW-DF2 made the structures and vibrations, from starts that learned potentials proposed, and r²SCAN+rVV10, optB88-vdW and RPBE are single points on those structures. optB88-vdW is close kin to rev-vdW-DF2, so their agreement shows little, and RPBE has no dispersion, so it binds large fragments too weakly. A star marks what is adsorbed. Each fragment is alone in its cell on a clean face, where a film that grows is crowded and rough. Energies are electronic, with no zero-point energy unless they say so. The slab is Al66Zr18, with its lowest 48 atoms held, in a cell of 1.47 nm² by 25 Å, with a dipole correction. Its k-mesh is 2×2 shifted for structures and 3×3 shifted for energies, which are extrapolated from a Gaussian smearing of 0.2 eV. Each energy had a search for lower electronic states. rev-vdW-DF2's also tested for a magnet, and the other methods have spin only where it found one. Wavenumbers are with the slab held still, so by the reduced mass the stretch of a bond to one of its atoms is too low, by up to about half where that atom is much the lighter. Reactants and products are each at their lowest found, and apart, from runs that aren't among those timed here. Atoms count as bonded within 1.22 times the sum of their covalent radii plus 0.1 Å, and hollows of different stacking aren't told apart.", "search": "The learned potential PET-MAD began 36 scans and 80 guesses with the bonds half made, and refined the lowest. Another learned potential climbed from 32 copies of the lowest tops. DFT tried 1 of the lowest paths, and a lower one may exist. Moves between sites and conformers are taken to be faster than the step. One calculator jumped between all these structures, which is the likely cause of any warning on its trajectory's energy.", "known_errors": ["Against 15 barriers of small molecules on Ru, Rh, Ir and NiAl, derived from measurements (three are those of functionals that match molecular beams, one of them RPBE), the mean absolute error was 0.41 eV (46% of the mean size) in rev-vdW-DF2, 0.50 (55%) in r²SCAN+rVV10, 0.35 (39%) in optB88-vdW and 0.16 (18%) in RPBE. On average rev-vdW-DF2 put the 7 from the gas 0.56 eV (77%) too low, the 5 splittings on the surface 0.29 eV (31%) too low and the 3 recombinations 0.28 eV (22%) too high. In rev-vdW-DF2, 29 differences between them of over 0.2 eV (0.87 on average) were 58% off, and 86% had the right sign. So rev-vdW-DF2 missed our pass mark (0.2 eV and 25%, with differences under 50% off and 85% right in sign). RPBE met it. Trends between faces are barely tested. No measured case had a halogen, a precursor or a large ligand, or was on Mo or a silicide.", "In all 26 whole reactions that were checked against tabulated enthalpies (of metal halides, carbonyls and RuO₄), all four methods put the way from the gaseous precursor to the film too far uphill, by a mean 1.6 to 1.9 eV a molecule (47% to 57% of the mean size). Their spread doesn't show this error, and how it's shared among the steps is unknown.", "A random 162 steps were searched again on PET-MAD alone, about three times as hard and from another seed. In rev-vdW-DF2 its top was over 0.1 eV lower (about 14% of a typical barrier) in 24, and that much higher in 11. Only 10 of the lower ones were converged saddles that lead to the products, and those were at most 0.5 eV lower.", "As a test of the program alone, VASP made r²SCAN+rVV10 single points on the same structures for 1099 steps of smaller fragments without spin. Its barriers differed from our DFT code's by a mean 0.004 eV (0.6% of their mean size), and by at most 0.03."], "outcome": "The top is a saddle that was converged on DFT's forces, with a negative curvature along its mode. DFT relaxations from its two sides gave the structures before and after it. Those could stop at 0.05 eV/Å, so either may be a shelf and no true minimum. It's the highest point of a path of several stages, not all of which DFT followed.", "top_above_the_reactants_eV": {"rev-vdW-DF2": 2.31, "r²SCAN+rVV10": 2.43, "optB88-vdW": 2.41, "RPBE": 2.2, "range": "0.23 eV, 10% of their mean size (0.12 eV without RPBE)"}, "reaction_energy_eV": {"rev-vdW-DF2": 2.03, "r²SCAN+rVV10": 2.2, "optB88-vdW": 2.13, "RPBE": 1.84, "range": "0.36 eV, 18% of their mean size (0.17 eV without RPBE)", "signs": "agree"}, "rates": {"about": "By transition-state theory, at kT/h over the highest in free energy of the top and the two sides, with no tunnelling, diffusion or count of equivalent paths. Where two fragments meet, a constant is per site, and is to be multiplied by both coverages. The adsorbate's atoms vibrate harmonically on a rigid slab, with imaginary modes and those under 50 cm⁻¹ raised to that, which understates the entropy of what is loosely bound.", "°C": [200, 300, 400], "forward": {"rev-vdW-DF2_zero_point_change_to_the_top_eV": -0.06, "rev-vdW-DF2_prefactor_over_the_top_at_300_°C_per_s": "3.4e+13", "log10_rate_constant_per_s": {"rev-vdW-DF2": [-10.5, -6.2, -3.2], "r²SCAN+rVV10": [-11.8, -7.3, -4.2], "optB88-vdW": [-11.6, -7.1, -4.0], "RPBE": [-9.4, -5.3, -2.4], "range": [2.4, 2.0, 1.8], "range_without_RPBE": [1.3, 1.1, 1.0]}}, "backward": {"rev-vdW-DF2_zero_point_change_to_the_top_eV": -0.12, "rev-vdW-DF2_prefactor_over_the_top_at_300_°C_per_s": "2.2e+12", "log10_rate_constant_per_s": {"rev-vdW-DF2": [10.7, 11.0, 11.2], "r²SCAN+rVV10": [11.1, 11.4, 11.5], "optB88-vdW": [10.6, 10.9, 11.2], "RPBE": [9.7, 10.2, 10.5], "range": [1.4, 1.2, 1.0], "range_without_RPBE": [0.5, 0.5, 0.3]}}}, "in_rev-vdW-DF2": {"apart": {"ZrF2*": "Zr to 5 Al; F to 1 Al", "H*": "H to 2 Al", "ZrF*": "Zr to 5 Al", "HF*": "F to 1 Al"}, "along_the_path": {"before": {"eV_against_the_top_on_the_structures_mesh": -2.29, "parting_Zr1–F2_Å": 2.11, "forming_F2–H4_Å": 2.71, "bonded": "Zr to 5 Al; F to 1 Al; H to 1 Al"}, "top": {"eV_against_the_top_on_the_structures_mesh": 0.0, "parting_Zr1–F2_Å": 2.24, "forming_F2–H4_Å": 1.14, "bonded": "Zr to 5 Al"}, "after": {"eV_against_the_top_on_the_structures_mesh": -0.16, "parting_Zr1–F2_Å": 2.54, "forming_F2–H4_Å": 0.96, "bonded": "Zr to 5 Al"}}, "at_the_top": {"bonds_to_the_slab_Å": {"Zr1–Al(s)": [2.85, 2.91, 2.92, 2.92, 3.21]}, "own_bonds_Å": {"Zr1–F2": 2.24, "Zr1–F3": 1.93, "Zr1–H4": 2.21, "F2–H4": 1.14}, "bader_charge_e": 0.34, "bader_charges_e": {"Zr1": 1.55, "F2": -0.7, "F3": -0.69, "H4": 0.18}, "work_function_eV": {"clean": 4.21, "with_it": 4.59}, "largest_move_of_a_slab_atom_Å": 0.37, "wavenumbers_cm-1": "812i 53 65 84 92 137 156 171 390 478 595 1292", "structure_Å": "Zr1 0.00 0.00 1.37; F2 -1.75 0.84 2.49; F3 1.12 0.22 2.92; H4 -1.59 1.53 1.59; Al(s) -0.08 -0.10 -1.48; Al(s) 0.47 -2.59 0.13; Al(s) 2.51 -0.63 0.01; Al(s) -0.62 2.42 -0.15; Al(s) -2.68 0.40 -0.36"}}, "run_times": ["a search for a fragment's poses with the learned potential PET-MAD (87 atoms): 452 s on 16 vCPUs (AMD EPYC).", "a search for a step's saddles with the learned potential PET-MAD (88 atoms): 3,951 s on 16 vCPUs (Intel Xeon).", "rev-vdW-DF2 search for a saddle and its ends in our DFT code, with the learned potential PET-MAD choosing the steps (88 atoms): 711 s on 16 vCPUs (AMD EPYC).", "rev-vdW-DF2 relaxation of a slab in our DFT code (84 atoms): 34 s on 16 vCPUs (Intel Xeon).", "rev-vdW-DF2 single point on a slab in our DFT code, with a search for lower electronic states, 3 runs (84 to 88 atoms): 63 to 865 s each on 16 vCPUs (AMD EPYC, Intel Xeon).", "r²SCAN+rVV10 single point on a slab in our DFT code, with a search for lower electronic states, 2 runs (84 to 88 atoms): 94 to 99 s each on 16 vCPUs (AMD EPYC).", "optB88-vdW single point on a slab in our DFT code, with a search for lower electronic states, 2 runs (84 to 88 atoms): 56 to 120 s each on 16 vCPUs (AMD EPYC, Intel Xeon).", "RPBE single point on a slab in our DFT code, with a search for lower electronic states, 2 runs (84 to 88 atoms): 31 to 33 s each on 16 vCPUs (AMD EPYC).", "searches for saddles and their ends with a learned potential, and not DFT (88 atoms): 10 s on one shared H100.", "rev-vdW-DF2 force constants of an adsorbate by finite differences in our DFT code (88 atoms): 455 s on 16 vCPUs (Intel Xeon)."]}